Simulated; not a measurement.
{"formula": "NaCuZrSeS2", "space_group": "Cmcm", "property": "effective masses", "method": {"name": "r²SCAN without spin–orbit coupling or phonons, as the bare bands' conductivity masses, averaged over each edge's carriers at 300 K", "program": "The DFT code and BoltzTraP2 26.3.1"}, "notes": ["A carrier's mass is the harmonic mean over directions.", "The distance to the next band is the least at one k-point, among the states within 0.1 eV of the edge.", "Values are capped at 50 mₑ. A heavier mass is only rough, and the interpolation's noise can make it far too light.", "Coordinates of k are in the reciprocal axes of the conventional cell.", "The remaining notes are on the crystal's structure and ground state.", "r²SCAN puts Cu's and Ag's filled d levels too high, so such a compound's gap is typically 0.6 to 1.1 eV too narrow, and can close."], "caution": "Some of these results are doubtful; see the notes after them.", "structure": {"cell": {"a": 3.736, "b": 13.276, "c": 10.016}, "sites": [["Na", "4c", 0, 0.2339, 0.25], ["Cu", "4c", 0, 0.5281, 0.25], ["Zr", "4a", 0, 0, 0], ["Se", "4c", 0, 0.9113, 0.25], ["S", "8f", 0, 0.3747, 0.5644]], "relaxed_in": "r²SCAN", "starting_structure": "a calculated one from the Open Quantum Materials Database"}, "values": {"electron_mass_mₑ": 0.84, "electron_masses_by_direction_mₑ": {"along a": 0.31, "along b": 5.8, "along c": 6.5}, "electron_density_of_states_mass_mₑ": 2.2, "effective_density_of_conduction_states_at_300_K_per_cm3": 8.1e+19, "conduction_bottom_at": "Γ", "distance_to_the_next_conduction_band_eV": 0.0, "hole_mass_mₑ": 0.53, "hole_masses_by_direction_mₑ": {"along a": 0.23, "along c": 0.73, "along b": "over 50"}, "hole_density_of_states_mass_mₑ": 1.6, "effective_density_of_valence_states_at_300_K_per_cm3": 4.9e+19, "valence_top_at": "zone-boundary point k = (0, 1, 0)", "distance_to_the_next_valence_band_eV": 0.24}, "ground_state": {"method": "r²SCAN", "program": "dft", "energy_above_hull_meV_per_atom": 8, "magnetic_order": "none"}, "notes_on_the_results": {"notes": ["Holes, whose edge lies at the zone-boundary point k = (0, 1, 0): 0.23 mₑ along a, 0.73 along c and 170 along b, with a harmonic mean of 0.53. Their density-of-states mass, with all bands and valleys, is 1.56 mₑ. At the edge's own wavevector, the next band lies 0.37 eV lower. Among the states within 0.1 eV of the edge, that vertical distance falls to about 0.24 eV.", "HSE06 puts the conduction bottom at zone-boundary point k = (0, 1, 0), so the electrons' masses may differ from these.", "The gap of these bands, 0.57 eV, is well under HSE06's with spin–orbit coupling, 1.10, so a light band's mass is probably too light."], "on_the_method": {"known_error": "These bands' gap is far from HSE06's, which our tests don't cover, and a light band's mass can then be off by a factor of two or more."}}, "run_times": {"this_property": ["r²SCAN single point with band energies, 2 runs (12 atoms, 96 k-points): 17 s (bands at 1 k-point) and 31 s (bands at 50 k-points) on 4 vCPUs (Intel Xeon).", "r²SCAN single point with band energies, 5 runs (12 atoms, 96 k-points): from 7 s (bands at 247 k-points) to 32 s (bands at 320 k-points) on 16 vCPUs, summing to 88 s.", "BoltzTraP2, band interpolation and Boltzmann transport (12 atoms, 4 bands, 663 irreducible k-points): 16 s on 4 vCPUs (Intel Xeon).", "Together these used 28 vCPU-minutes."]}}